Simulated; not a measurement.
{"formula": "Gd2Pt3InGa4", "space_group": "Cmc2_1", "property": "magnetic moments under pressure", "method": {"name": "r²SCAN, from cells of slightly less and more volume with the shape and atoms relaxed, at 0 K", "program": "dft", "known_error": "In our tests of r²SCAN on three strongly magnetic metals, the net moment's fall with pressure was within 12% of the measured one in two of them, but three times too small in YFe₂, and in 29 crystals whose d ln m/d ln V was 1 or more, another meta-GGA found no magnetic order in half, and typically differed by a factor of two in the rest."}, "notes": ["The values leave out spin–orbit coupling.", "The remaining notes are on the crystal's structure and ground state.", "r²SCAN can choose the wrong magnetic order in a metal."], "caution": "The crystal's structure or ground state is in some doubt; see the notes after the results.", "values": {"log_moment_slope_with_log_volume": 0.07, "hydrostatic_bulk_modulus_GPa": 117}, "structure": {"cell": {"a": 4.316, "b": 25.275, "c": 6.874}, "sites": [["Gd", "4a", 0, 0.017, 0], ["Gd", "4a", 0, 0.3254, 0.0171], ["Pt", "4a", 0, 0.1063, 0.7273], ["Pt", "4a", 0, 0.2697, 0.5346], ["Pt", "4a", 0, 0.4504, 0.7953], ["In", "4a", 0, 0.3756, 0.5014], ["Ga", "4a", 0, 0.1021, 0.3441], ["Ga", "4a", 0, 0.2053, 0.8305], ["Ga", "4a", 0, 0.2092, 0.2288], ["Ga", "4a", 0, 0.449, 0.1773]], "relaxed_in": "r²SCAN", "starting_structure": "a calculated one from the Open Quantum Materials Database"}, "ground_state": {"method": "r²SCAN", "program": "dft", "energy_above_hull_meV_per_atom": 0, "magnetic_order": "antiferromagnetic", "kind_of_order_is_decided_in_this_method": false}, "notes_on_the_results": {"notes": ["With 2% less and more volume (steps of 0.02 in ln V), and the shape and atoms relaxed, in the same magnetic order, the pressure changes by +2.45 and −2.21 GPa, which is a bulk modulus of 117 GPa. Each 1% of volume changes a by 0.21%, b by 0.35% and c by 0.44%.", "The integral of the spin density's size, which is 1.48 μB per atom, changes by −0.14% when squeezed and by +0.13% when stretched, so d ln m/d ln V is 0.07.", "The remaining notes are on the crystal's structure and ground state.", "The magnetic order is undecided, since the lowest states are too close to rank with confidence."]}, "run_times": {"this_property": ["r²SCAN relaxation in a fixed cell, 8 runs (40 atoms, 120 k-points, spin-polarised): from 3.8 min (2 steps) to 12 min (4 steps) on 16 vCPUs (Intel Xeon), summing to 53 min."]}}